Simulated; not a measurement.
{"formula": "Ba3In", "space_group": "P6_3/mmc", "property": "relaxed structure and formation energy", "method": {"name": "r²SCAN", "program": "dft", "known_error": "On alloys and other crystals with few anions or none in our tests, it missed measured formation enthalpies by 0.05 eV per atom and volumes by 1.5% on average. Its competing phases and elements may have used any of our builds. Put on one zero, their energies agreed within 0.13 meV per atom in nine of ten, but about one magnetic run in fifty ended in another state."}, "notes": ["A learned potential took the relaxation's first steps, and DFT finished it. No distortion of lower symmetry was looked for, except any that an order of spins or orbitals brings, so the crystal may be unstable against one.", "The hull is built from a list of measured and predicted phases of these elements, in the same method. Most of those were relaxed by a learned potential and then loosely by DFT, which in a few left the potential's cell as it was.", "The states at the Fermi level are averaged over about 0.1 eV.", "The formation energy is relative to bcc Ba and tetragonal In."], "caution": "Some of these results are doubtful; see the notes after them.", "values": {"formation_energy_eV_per_atom": -0.298, "energy_above_hull_meV_per_atom": 58, "cohesive_energy_eV_per_atom": 2.43, "band_gap_eV": 0.0, "states_at_fermi_level_per_eV_per_atom": 0.43, "unenhanced_sommerfeld_coefficient_mJ_per_K2_per_mol_of_atoms": 1.02, "density_g_per_cm3": 4.87, "volume_Å3_per_atom": 44.87, "magnetic_order": "ferromagnetic", "kind_of_order_is_decided_in_this_method": false, "net_moment_μB_per_formula_unit": 0.82, "dimensions_of_bonding": 3, "is_polar": false, "nearest_neighbours_Å": {"Ba–In": 3.76}, "neighbours": {"Ba": "4 In (2 at 3.76 and 2 at 4.12 Å) and 8 Ba (2 at 3.78, 4 at 3.99 and 2 at 4.45 Å) [anticuboctahedron]", "In": "12 Ba (6 at 3.76 and 6 at 4.12 Å) [anticuboctahedron]"}, "lowest_mixture_of_other_formulas": [{"formula": "Ba28In11", "space_group": "Imm2", "share_of_atoms": 0.886, "formation_energy_eV_per_atom": -0.395, "structure_is_by_analogy": true}, {"formula": "Ba", "share_of_atoms": 0.114}], "energy_above_that_mixture_meV_per_atom": 52}, "structure": {"cell": {"a": 8.233, "c": 6.114}, "sites": [["Ba", "6h", 0.8198, 0.6396, 0.25], ["In", "2c", "1/3", "2/3", 0.25]], "relaxed_in": "r²SCAN", "before_relaxation": {"source": "a guess, made by putting other elements into another crystal's structure, and relaxing or resizing it with learned potentials", "space_group": "P6_3/mmc", "cell": {"a": 8.273, "c": 5.933}, "sites": [["Ba", "6h", 0.8177, 0.6354, 0.25], ["In", "2c", "1/3", "2/3", 0.25]]}}, "notes_on_the_results": {"notes": ["The crystal lies 58 meV per atom above another structure of this formula, one from OQMD in space group P6_3/m. That structure has a formation energy of −0.356 eV per atom and 48.9 Å³ per atom, and is listed with 8 atoms in its primitive cell. On its own mesh of k-points, that structure's gap is zero in r²SCAN.", "The relaxed crystal is itself among the listed phases, one built by analogy with a form of Mg₃In.", "The magnetic order is undecided, since a rougher run with opposed spins, which are slight within the atomic spheres, ended near or below parallel spins and wasn't followed up. DFT often gives a metal weak moments that the real one lacks, so this one's may not be real."]}, "run_times": {"relaxation_and_ground_state": ["The learned potential PET-MAD, first guess at the structure, which DFT may not use (8 atoms): 9 s on 4 vCPUs (AMD EPYC).", "r²SCAN single point, 8 runs (8 atoms): from 9 s (150 k-points, light settings) to 70 s (150 k-points, spin-polarised, light settings) on 4 vCPUs, summing to 3.9 min.", "r²SCAN single point, 2 runs (16 atoms, spin-polarised, light settings): 14 s (75 k-points) and 18 s (108 k-points) on 16 vCPUs (AMD EPYC).", "r²SCAN relaxation, 3 runs (8 atoms): from 8 s (288 k-points, 4 steps) to 21 s (288 k-points, spin-polarised, 3 steps) on 16 vCPUs, summing to 50 s.", "r²SCAN single point with band energies (8 atoms, 288 k-points, bands at 78 k-points, spin-polarised): 20 s on 16 vCPUs (AMD EPYC).", "Together these used 43 vCPU-minutes."]}}